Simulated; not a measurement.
{"formula": "AgRhBr4", "space_group": "C2/m", "property": "spin–orbit splittings at the band edges", "method": {"name": "r²SCAN with spin–orbit coupling", "program": "dft", "known_error": "In our tests on 11 semiconductors with no atom heavier than tellurium, r²SCAN's split-off energies were typically 5% under the measured ones (in Carrier and Wei, arXiv:cond-mat/0403409), while its gaps are usually too narrow, and its spin splittings have had only one test against measurement (Sakano et al., arXiv:1205.3005)."}, "notes": ["The bands, and so the gap, were made self-consistent with spin–orbit coupling, with no atom moved.", "The crystal has an inversion, which with time reversal keeps every level twofold, so no band's spins are split.", "Coordinates of k are in the reciprocal axes of the conventional cell.", "The remaining notes are on the crystal's structure and ground state.", "r²SCAN+rVV10 puts Cu's and Ag's filled d levels too high, so such a compound's gap is typically 1 to 2 eV too narrow, and can close."], "values": {"r²SCAN_gap_without_the_coupling_eV": 0.43, "r²SCAN_gap_with_the_coupling_eV": 0.43, "valence_top_at": "zone-boundary point k = (1, 0, 0)", "conduction_bottom_at": "near k = (0.94, 0.27, 0.06)", "valence_spin_splitting_meV": 0, "valence_spin_splitting_coefficient_α_eV_Å": 0, "conduction_spin_splitting_meV": 0, "conduction_spin_splitting_coefficient_α_eV_Å": 0}, "structure": {"cell": {"a": 11.689, "b": 3.726, "c": 7.099, "beta": 102.17}, "sites": [["Ag", "2a", 0, 0, 0], ["Rh", "2d", 0, 0.5, 0.5], ["Br", "4i", 0.1198, 0, 0.4068], ["Br", "4i", 0.3718, 0, 0.1694]], "relaxed_in": "r²SCAN+rVV10", "starting_structure": "a calculated one from the Alexandria database"}, "ground_state": {"method": "r²SCAN+rVV10", "program": "dft", "energy_above_hull_meV_per_atom": 42, "magnetic_order": "none"}, "notes_on_the_results": {"notes": ["Without the coupling, neither edge is a threefold level that lies clear of the other bands, so no split-off energy is given."]}, "run_times": {"this_property": ["r²SCAN single point, 2 runs (6 atoms): 7 s (72 k-points) and 13 s (288 k-points) on 4 vCPUs (Intel Xeon).", "r²SCAN single point with band energies (6 atoms, 200 k-points, bands at 235 k-points): 9 s on 16 vCPUs (Intel Xeon).", "r²SCAN single point with band energies, 2 runs (6 atoms, 200 k-points): 10 s (bands at 15 k-points) and 13 s (bands at 39 k-points) on 4 vCPUs (Intel Xeon).", "r²SCAN+SOC single point with band energies (6 atoms, 108 k-points, with a search for the band edges over many further k-points): 13 s on 16 vCPUs (Intel Xeon).", "Together these used 8.7 vCPU-minutes."]}}